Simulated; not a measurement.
{"formula": "Na3Cd2AsO6", "space_group": "C2/m", "property": "point defect", "of": {"defect": "Li on Cd's site"}, "method": {"name": "HSE06 supercell at one k-point, with the atoms held where r²SCAN left them after a search in PBEsol, and corrected for its size", "program": "VASP 6.6.1, with our DFT code for the band gap and the permittivities, and pydefect 0.10.1 for the correction", "known_error": "Only two deep acceptors' levels were checked, which were 0.06 and 0.13 eV deeper than measured; it binds localised holes less deeply than our study in r²SCAN, by up to 2 eV in the widest gaps."}, "notes": ["Charges from +1 to −1 were calculated, in a supercell of 72 atoms whose images lie 9.6 Å apart. There, at one mean-value k-point, away from Γ, VASP relaxed nine defect structures with PBEsol, and then, with r²SCAN, the best at each charge that the defect held. A relaxation stops, often at its first step in the second functional, once it is predicted to gain under 4 meV more in the first or 8 meV in the second, and that gain is counted. One that runs out of steps may have up to 50 meV left. The size correction (after Kumagai and Oba) uses a static permittivity of 8.1 to 16.6 by axis.", "Only the nearest neighbours are listed, so longer bonds may be left out.", "The remaining notes are on the crystal's structure and ground state.", "The gap of an oxide of Zn, Cd, In or tetravalent Sn in r²SCAN is often half the real one."], "caution": "Some of these results are doubtful; see the notes after them.", "values": {"host_band_gap_eV": 2.97, "stable_charges": [0, -1], "further_charges_may_be_stable": true, "transition_levels": [{"charges": "0/-1", "above_valence_band_eV": 0.62, "below_conduction_band_eV": 2.35}]}, "structure": {"cell": {"a": 5.585, "b": 9.633, "c": 5.664, "beta": 110.02}, "sites": [["Na", "2a", 0, 0, 0], ["Na", "4g", 0, 0.3356, 0], ["Cd", "4h", 0, 0.1672, 0.5], ["As", "2d", 0, 0.5, 0.5], ["O", "4i", 0.2926, 0, 0.6979], ["O", "8j", 0.2076, 0.3612, 0.7089]], "relaxed_in": "r²SCAN", "starting_structure": "a calculated one from the Open Quantum Materials Database"}, "ground_state": {"method": "r²SCAN", "program": "our DFT code", "energy_above_hull_meV_per_atom": 96, "magnetic_order": "none"}, "notes_on_the_results": {"notes": ["VASP then ran HSE06 on two of the defect's structures and on the perfect cell, with the atoms held. Those are the states that were stable in r²SCAN or might become so, and the hybrid hasn't tested any other charge. The valence-band top is the perfect cell's highest level, moved by r²SCAN's step from its k-point to the true top, and the gap of 3.0 eV is HSE06's by our DFT code.", "As the Fermi level rises through the gap, the defect's charge goes from 0 to −1. (0/−1) lies 0.62 eV above the valence-band top and 2.35 eV below the conduction-band bottom. No positive state was found to be stable in the gap (but no starting structure put a second hole into the first one's distortion).", "Counting from the valence-band top, the study from r²SCAN's energies, in the same gap, has (0/−1) at 1.15 eV. That study's energy at a charge of 0 isn't plain r²SCAN's, whose self-interaction tends to spread a carrier. The trapped hole's energy is taken from its orbital, as calculated in the same structure without that carrier.", "At a charge of −1, it has 6 O at 2.23 to 2.33 Å, where Cd had 6 O at 2.29 to 2.34 Å. At a charge of 0, with one unpaired electron and 79% of the atoms' spin on two O, it has 5 O at 2.04 to 2.42 Å, where Cd had 6 O at 2.29 to 2.34 Å (of which 1 O is now 2.67 Å away).", "With self-interaction taken out, the study in r²SCAN traps a hole 1.15 eV from the valence-band top, at a charge of 0. Methods can differ by half an eV or more on such a carrier, even on one structure.", "HSE06 often makes so wide a gap too narrow, by a few tenths of an eV or, in the widest, by over 2 eV, so levels may lie further from one edge or both than is given, and one just inside the true gap may be missed."]}, "run_times": {"this_property": ["Our DFT code, r²SCAN single point (12 atoms, 4×4×4 k-mesh): 8 s on 4 vCPUs (Intel Xeon).", "Our DFT code, HSE06 single point with band energies (12 atoms, 4×4×4 k-mesh, bands at 2 k-points): 63 s on 16 vCPUs (Intel Xeon).", "Our DFT code, r²SCAN single point with band energies (12 atoms, 135 k-points, bands at 4 k-points): 12 s on 4 vCPUs (Intel Xeon).", "Our DFT code, r²SCAN DFPT Γ-point phonons, permittivity and Born charges with their ground state (12 atoms, 96 k-points, further k-points of its own for the field's response): 64 s on 16 vCPUs (Intel Xeon).", "pydefect, finite-size charge corrections, 17 runs: 2 to 5 s each on 4 vCPUs (AMD EPYC), summing to 52 s.", "Its runs, timed or not, include those on the perfect crystal, and the semilocal search for the defect's structures."]}}